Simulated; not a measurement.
{"material": "amorphous SiO₂/largely crystalline HfO₂ with an oxide layer of 75% Li and 25% Ba", "family": "dipole layers between amorphous silica and largely crystalline hafnia", "design": {"dopant": "Li", "codopant": "Ba", "share": 25}, "added_cations_1e14_per_cm2": {"Ba": 1.81, "Li": 5.44}, "method": "Learned potentials made this structure. NEP89 quenched the two films, and PET-MAD relaxed them, and then, with every mass set to 25 u, melted the middle of the stack at 5000 K, held it at 3200 K for 4.5 ps, cooled it to 1400 K in 9 ps and then to 100 K, and relaxed it. r²SCAN at 500 eV (PAW, Γ point, dipole correction) then relaxed it for up to 12 steps, towards 0.12 eV/Å. Atoms tagged 0 stayed where the potentials put them, and those tagged 2 moved as one body. The undoped stacks' and crystalline oxides' values were calculated beforehand in the DFT code, with the same PAW files. A threshold shift is the vacuum step of a blank, which is the same stack with a layer of HfO₂, less this stack's.", "check_against_measurements": "This method missed its check: for six elements, differences between mean shifts were 0.32 V off, where 0.25 was allowed and predicting no change gives 0.44. That supports a large change's direction, and not its size. The other quantities are unchecked. No measured shift was compared for Ba. No measured shift was compared for Li.", "limits": "There is no silicon channel, gate metal or fixed charge, and the layer was put at the interface by hand. The potentials have no explicit long-range electrostatics. PET-MAD's energies favour large dipoles more than r²SCAN's do, so it probably exaggerates differences between layers. The slab's free faces can set its gap. The melt's height is fixed by an assumed volume for each oxide, which the added thickness mostly repeats.", "note": "This is one small glass. Its step scatters from glass to glass by 0.6 to 1.2 V, depending on the layer, so only the mean of many is a prediction. A state's shares are as the DFT code divides it among the atoms, and another division would give other shares.", "zero_of_the_shifts": "The blank only adds HfO₂ to HfO₂, which should shift nothing, yet its vacuum step lies 0.26 ± 0.05 V from that of the stack with no layer, for an unknown cause. So the zero of these shifts is unsure by about that much, and those from the blank were mostly more negative than the measured ones.", "threshold_shift_of_all_cells_V": {"mean": -1.077, "standard_error": 0.077, "cells": 126, "mean_from_the_stack_with_no_layer": -0.805}, "r2SCAN": {"vacuum_step_hafnia_less_silica_eV": -1.205, "slab_gap_eV": 3.695, "highest_filled_state_shares": {"O": 0.93, "Si": 0.0, "Hf": 0.04, "Li": 0.01, "Ba": 0.01}, "lowest_empty_state_shares": {"O": 0.4, "Si": 0.0, "Hf": 0.6, "Li": 0.0, "Ba": 0.0}, "threshold_shift_V": -0.49, "largest_force_left_eV_per_angstrom": 0.099, "dopants": {"Ba": {"effective_coordination_number": 5.39, "oxygen_bond_angstrom": 2.707, "share_of_its_oxygens_on_Si": 0.55, "share_of_its_oxygens_on_Hf": 0.64}, "Li": {"effective_coordination_number": 3.09, "oxygen_bond_angstrom": 1.975, "share_of_its_oxygens_on_Si": 0.55, "share_of_its_oxygens_on_Hf": 0.55}}, "Si_O_Si_bridges": 43, "oxygens_on_one_Si": 11, "O_O_bonds": 0}, "structure_from_the_learned_potentials": {"cell_angstrom": [10.5, 10.5, 28.0], "elements": "O O O O O Si Si O O O O O O O Si O O Si O O O Si Si Si Si O O Si O O O Si O Si O O O O O O O Si O O O Si O Si O O Si Si O O Si O Si O O Si Si O O O Si O Si O O Si O Si O O O O Hf Hf O Hf Hf O O O O O O O O Hf O O Hf Hf O Hf O Hf Hf O O O Hf O Hf Hf O Hf O Hf O O O O Hf O Hf Hf O Hf O Hf O Hf O O O O O O O O O O O O O O O Hf Hf Hf O O O Li O Li Ba O Li Li O Li Li Ba O", "tags": "0001000011000001111000010111010011111001001001101011111011010011100111102112122122111112222121222111112112221121221212221112111222121122212121121111111111111", "positions_angstrom": [[8.595, 2.858, 5.263], [7.49, 2.323, 7.574], [4.572, 2.184, 7.858], [4.3, 6.638, 12.307], [8.938, 7.068, 8.515], [7.246, 3.088, 6.165], [4.482, 1.883, 6.269], [7.182, 4.684, 6.447], [7.232, 0.334, 11.789], [5.144, 10.292, 9.259], [0.291, 10.341, 7.928], [3.583, 8.041, 5.812], [9.866, 8.601, 6.222], [5.073, 6.066, 6.376], [10.054, 2.414, 5.866], [8.652, 4.798, 12.914], [1.859, 5.71, 12.091], [4.73, 1.38, 9.255], [5.491, 1.936, 12.775], [5.875, 2.416, 5.585], [7.478, 7.368, 6.413], [3.532, 6.531, 6.416], [8.811, 2.454, 8.496], [4.348, 7.369, 13.865], [6.568, 6.095, 6.95], [8.568, 3.669, 9.474], [3.186, 1.034, 9.739], [6.583, 1.815, 11.623], [2.935, 6.519, 7.936], [3.412, 5.041, 10.111], [10.207, 0.818, 5.528], [3.209, 9.513, 6.399], [3.964, 4.069, 12.554], [9.17, 8.287, 11.209], [10.269, 4.334, 11.173], [10.348, 2.849, 14.806], [8.999, 1.13, 9.406], [2.65, 5.409, 5.602], [6.499, 6.269, 8.571], [5.792, 2.18, 10.191], [4.184, 0.282, 6.024], [2.167, 3.931, 6.143], [1.019, 5.865, 9.553], [8.343, 9.506, 8.041], [10.048, 2.59, 7.476], [7.739, 6.639, 9.576], [7.763, 10.371, 14.481], [9.527, 10.202, 8.938], [7.692, 5.454, 10.658], [0.786, 3.398, 5.44], [3.446, 5.347, 11.742], [4.299, 2.75, 13.511], [9.948, 9.372, 10.268], [3.032, 9.052, 10.694], [0.542, 5.723, 11.088], [2.064, 4.099, 7.777], [3.512, 9.885, 9.466], [2.994, 1.842, 13.63], [1.741, 9.798, 5.804], [8.623, 4.236, 11.357], [8.673, 8.107, 7.246], [3.147, 9.31, 8.002], [10.156, 7.028, 11.435], [7.93, 6.052, 15.425], [6.629, 6.867, 15.819], [3.262, 2.797, 5.738], [2.335, 5.307, 8.848], [7.724, 7.947, 10.538], [8.901, 8.92, 12.655], [8.309, 10.428, 12.969], [4.514, 8.673, 16.654], [0.245, 10.005, 6.338], [3.693, 2.75, 22.67], [2.44, 0.336, 16.628], [5.55, 6.013, 16.66], [1.251, 2.749, 22.73], [5.963, 9.878, 17.417], [2.401, 4.498, 22.305], [8.901, 7.998, 20.716], [0.43, 6.298, 16.869], [10.312, 6.248, 21.206], [8.942, 9.753, 22.666], [10.196, 1.054, 17.135], [1.865, 7.855, 17.055], [9.643, 4.669, 16.994], [7.404, 9.789, 18.868], [9.799, 8.001, 17.038], [8.941, 2.753, 22.669], [6.5, 2.75, 22.723], [2.4, 0.998, 22.304], [6.18, 1.001, 20.905], [7.833, 2.881, 15.198], [7.647, 4.5, 22.297], [3.729, 6.829, 16.891], [1.251, 9.747, 22.729], [10.314, 2.75, 21.2], [8.903, 1.007, 20.712], [3.285, 0.766, 18.477], [0.818, 9.706, 17.158], [6.92, 3.407, 18.055], [3.365, 6.512, 14.83], [7.13, 8.179, 16.775], [2.4, 7.997, 22.306], [7.545, 0.918, 16.919], [8.53, 4.419, 18.58], [5.062, 6.251, 21.196], [6.176, 4.501, 20.906], [7.647, 7.999, 22.298], [5.879, 7.368, 14.423], [6.28, 2.579, 16.367], [3.653, 1.001, 20.718], [0.256, 5.852, 14.941], [6.5, 6.251, 22.722], [3.693, 9.753, 22.676], [8.459, 8.118, 18.535], [3.652, 8.004, 20.719], [2.309, 4.766, 19.002], [7.65, 1.001, 22.296], [0.929, 0.999, 20.914], [10.316, 9.748, 21.199], [0.508, 5.945, 19.025], [8.836, 0.936, 18.572], [3.696, 6.21, 18.868], [5.063, 2.75, 21.197], [4.953, 1.137, 17.048], [2.742, 2.81, 18.615], [1.959, 9.934, 18.936], [0.927, 4.501, 20.919], [1.253, 6.248, 22.737], [3.696, 6.251, 22.673], [9.929, 9.72, 18.982], [6.501, 9.751, 22.724], [4.811, 9.963, 19.066], [2.207, 5.195, 17.035], [8.898, 4.506, 20.714], [3.649, 4.504, 20.716], [8.942, 6.25, 22.677], [7.913, 6.276, 18.865], [0.928, 7.995, 20.917], [9.291, 1.193, 15.209], [5.062, 9.751, 21.2], [9.139, 4.527, 14.766], [3.793, 8.857, 13.609], [6.178, 8.001, 20.907], [9.558, 0.933, 13.085], [1.71, 6.204, 13.978], [9.685, 2.756, 19.148], [2.422, 8.164, 19.288], [1.597, 10.445, 12.705], [7.714, 2.915, 11.674], [3.616, 9.802, 15.392], [9.098, 8.646, 15.136], [0.068, 9.974, 15.222], [6.69, 3.942, 9.541], [4.375, 8.598, 11.768], [2.071, 2.819, 15.872], [4.842, 3.174, 14.997]]}, "structure_after_r2SCAN": {"cell_angstrom": [10.5, 10.5, 28.0], "elements": "O O O O O Si Si O O O O O O O Si O O Si O O O Si Si Si Si O O Si O O O Si O Si O O O O O O O Si O O O Si O Si O O Si Si O O Si O Si O O Si Si O O O Si O Si O O Si O Si O O O O Hf Hf O Hf Hf O O O O O O O O Hf O O Hf Hf O Hf O Hf Hf O O O Hf O Hf Hf O Hf O Hf O O O O Hf O Hf Hf O Hf O Hf O Hf O O O O O O O O O O O O O O O Hf Hf Hf O O O Li O Li Ba O Li Li O Li Li Ba O", "tags": "0001000011000001111000010111010011111001001001101011111011010011100111102112122122111112222121222111112112221121221212221112111222121122212121121111111111111", "positions_angstrom": [[8.595, 2.858, 5.263], [7.49, 2.323, 7.574], [4.572, 2.184, 7.858], [4.11, 6.752, 12.293], [8.938, 7.068, 8.515], [7.246, 3.088, 6.165], [4.482, 1.883, 6.269], [7.182, 4.684, 6.447], [7.017, 0.357, 11.746], [4.966, 10.342, 9.421], [0.291, 10.341, 7.928], [3.583, 8.041, 5.812], [9.866, 8.601, 6.222], [5.073, 6.066, 6.376], [10.054, 2.414, 5.866], [8.492, 4.769, 12.89], [1.747, 5.705, 12.078], [4.566, 1.426, 9.283], [5.363, 1.99, 12.848], [5.875, 2.416, 5.585], [7.478, 7.368, 6.413], [3.532, 6.531, 6.416], [8.811, 2.454, 8.496], [4.059, 7.463, 13.858], [6.568, 6.095, 6.95], [8.543, 3.669, 9.468], [2.976, 1.118, 9.608], [6.398, 1.858, 11.639], [2.935, 6.519, 7.936], [3.382, 5.08, 10.118], [10.207, 0.818, 5.528], [3.209, 9.513, 6.399], [3.905, 4.151, 12.538], [9.104, 8.305, 11.194], [10.185, 4.328, 11.199], [10.06, 2.903, 14.808], [9.015, 1.134, 9.408], [2.65, 5.409, 5.602], [6.499, 6.269, 8.571], [5.559, 2.264, 10.25], [4.184, 0.282, 6.024], [2.167, 3.931, 6.143], [0.982, 5.826, 9.535], [8.343, 9.506, 8.041], [10.048, 2.59, 7.476], [7.726, 6.654, 9.564], [7.535, 10.355, 14.419], [9.527, 10.202, 8.938], [7.663, 5.474, 10.635], [0.786, 3.398, 5.44], [3.345, 5.41, 11.741], [4.119, 2.818, 13.486], [9.925, 9.376, 10.273], [2.715, 9.177, 10.677], [0.455, 5.713, 11.058], [2.064, 4.099, 7.777], [3.315, 9.96, 9.468], [2.782, 1.952, 13.53], [1.741, 9.798, 5.804], [8.533, 4.226, 11.334], [8.673, 8.107, 7.246], [3.147, 9.31, 8.002], [10.066, 7.024, 11.414], [7.598, 6.112, 15.398], [6.302, 6.936, 15.811], [3.262, 2.797, 5.738], [2.335, 5.307, 8.848], [7.674, 7.977, 10.496], [8.79, 8.979, 12.61], [8.097, 10.452, 12.916], [4.134, 8.731, 16.637], [0.245, 10.005, 6.338], [3.219, 2.828, 22.646], [2.062, 0.434, 16.596], [5.206, 6.086, 16.639], [0.778, 2.827, 22.707], [5.555, 9.941, 17.422], [1.927, 4.577, 22.281], [8.427, 8.076, 20.692], [0.063, 6.395, 16.838], [9.839, 6.326, 21.182], [8.468, 9.832, 22.643], [9.783, 1.097, 17.117], [1.511, 7.928, 17.03], [9.313, 4.731, 16.967], [6.991, 9.857, 18.865], [9.436, 8.104, 16.993], [8.467, 2.831, 22.645], [6.026, 2.829, 22.7], [1.926, 1.076, 22.28], [5.707, 1.079, 20.882], [7.531, 2.929, 15.2], [7.173, 4.578, 22.274], [3.377, 6.88, 16.869], [0.778, 9.825, 22.705], [9.84, 2.828, 21.176], [8.43, 1.085, 20.689], [2.878, 0.847, 18.445], [0.446, 9.781, 17.133], [6.584, 3.468, 18.012], [3.069, 6.576, 14.789], [6.769, 8.247, 16.771], [1.926, 8.075, 22.282], [7.148, 0.937, 16.869], [8.181, 4.49, 18.543], [4.588, 6.329, 21.172], [5.703, 4.579, 20.883], [7.174, 8.078, 22.274], [5.578, 7.482, 14.429], [5.962, 2.602, 16.35], [3.179, 1.079, 20.695], [-0.057, 5.923, 14.916], [6.027, 6.329, 22.698], [3.22, 9.831, 22.652], [8.08, 8.21, 18.492], [3.178, 8.083, 20.696], [1.91, 4.838, 18.967], [7.176, 1.079, 22.272], [0.455, 1.078, 20.891], [9.842, 9.826, 21.176], [0.125, 6.032, 18.984], [8.416, 1.003, 18.542], [3.328, 6.272, 18.85], [4.589, 2.828, 21.174], [4.574, 1.213, 17.042], [2.364, 2.895, 18.583], [1.547, 10.022, 18.901], [0.453, 4.579, 20.895], [0.78, 6.326, 22.713], [3.222, 6.329, 22.649], [9.514, 9.799, 18.973], [6.027, 9.829, 22.7], [4.38, 10.04, 19.047], [1.848, 5.274, 17.005], [8.424, 4.584, 20.69], [3.176, 4.583, 20.692], [8.468, 6.328, 22.654], [7.604, 6.351, 18.813], [0.455, 8.073, 20.894], [8.989, 1.259, 15.176], [4.588, 9.83, 21.177], [8.842, 4.575, 14.774], [3.462, 8.932, 13.592], [5.704, 8.08, 20.884], [9.286, 1.025, 13.039], [1.423, 6.231, 13.948], [9.287, 2.817, 19.122], [1.983, 8.221, 19.235], [1.292, 10.588, 12.66], [7.552, 2.938, 11.588], [3.217, 9.851, 15.386], [8.768, 8.744, 15.098], [-0.216, 10.058, 15.17], [6.636, 3.932, 9.586], [4.031, 8.699, 11.774], [1.822, 2.928, 15.788], [4.56, 3.251, 14.998]]}, "run_times": ["melt and quench of 2 cells with the learned potential PET-MAD, 64 runs (157 atoms): 1,957 to 4,808 s each on 4 vCPUs (AMD EPYC, Intel Xeon).", "r²SCAN relaxation, 126 runs (157 atoms): 85 to 944 s each on 16 vCPUs (AMD EPYC, Intel Xeon).", "HSE06 single point, 4 runs (157 atoms): 383 to 562 s each on 16 vCPUs (AMD EPYC)."]}